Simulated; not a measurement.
{"formula": "Zr3NbN4", "space_group": "R-3m", "property": "optical response and colour of a metal", "method": {"name": "r²SCAN", "program": "dft", "known_error": "In our tests on 21 metals, its reflectance near 633 nm missed the measured one by 4 percentage points in the median, but by 19 to 28 in copper, TiN and AuAl₂, and in an earlier test by 38 in VN."}, "notes": ["The spectrum is that of independent particles, without local fields or spin–orbit coupling. The free electrons' damping isn't calculated, but taken as 0.1 eV. The transitions between bands are smeared by 0.1 eV, and their lifetimes, which would smooth peaks and dips, are left out.", "A reflectance is a flat surface's at normal incidence, and the colour is that of its mirror reflection in daylight. They and ε are means over polarisations. The film is free-standing and has that mean ε, and the sunlight is AM1.5G. The sphere is far smaller than the wavelength, and a value for a range is a mean over photon energy.", "The lowest plasmon is taken as the first energy at which ε₁ rises through zero with an ε₂ under 2, or under 5 if that zero is sharp. The strongest peak of energy loss can lie far higher."], "values": {"unscreened_plasma_energy_of_free_electrons_eV": 7.5, "least_unscreened_plasma_energy_over_polarisations_eV": 6.53, "polarisation_of_plasmon_and_onset": "across c", "lowest_plasmon_eV": 3.45, "interband_onset_eV": null, "width_of_clear_window_above_plasmon_eV": 0.0, "reflectance_percent": {"450 nm": 76, "550 nm": 84, "633 nm": 91, "650 nm": 92}, "permittivity_at_633_nm": {"ε1": -17, "ε2": 3.4}, "interband_ε2": {"0.5 eV": 98, "0.75 eV": 59, "1 eV": 28, "1.25 eV": 12, "1.5 eV": 6.1, "2 eV": 2.6, "3 eV": 1.6, "5 eV": 4.1}, "plasmonic_quality_−ε1/ε2_at_633_nm": 4.9, "colour_CIELAB": {"L*": 94, "a*": 1, "b*": 7, "C*": 7}, "sunlight_absorbed_by_an_opaque_piece_percent": 14, "daylight_through_a_10_nm_film_percent": 52, "width_of_hyperbolic_range_eV": 0.0, "absorption_of_a_small_sphere_in_water_um2_per_um3": {"400 to 700 nm": 52, "700 to 1350 nm": 0.98}, "mean_interband_ε2_from_800_to_2500_nm": 34}, "structure": {"cell": {"a": 3.219, "c": 31.3}, "sites": [["Zr", "3a", 0, 0, 0], ["Zr", "6c", 0, 0, 0.248], ["Nb", "3b", 0, 0, 0.5], ["N", "6c", 0, 0, 0.1266], ["N", "6c", 0, 0, 0.3763]], "relaxed_in": "r²SCAN", "starting_structure": "a calculated one from the Alexandria database"}, "ground_state": {"method": "r²SCAN", "program": "dft", "energy_above_hull_meV_per_atom": 67, "magnetic_order": "none"}, "notes_on_the_results": {"notes": ["The free electrons' plasma energy is 7.50 eV (7.9 across c and 6.5 along c). The plasmon is given for light polarised across c, where the crystal conducts best. With the transitions between bands, the lowest plasmon lies at 3.45 eV, where that polarisation's ε₁ rises through zero and ε₂, with the free electrons' part, is 1.5. By axis, the lowest plasmons are: 3.45 eV across c and 3.54 eV along c.", "For light polarised across c, the ε₂ of the transitions between bands is already over 1 at 0.3 eV, the lowest energy that is looked at, so no onset is given. It is over 1 at the plasmon, so no clear window, in which it would stay under 1, opens there.", "Between 0.5 and 5 eV, a small sphere of it in water absorbs with its most prominent peak at 3.00 eV, where its cross-section for each volume is 162 μm² per μm³ and ε is −3.8 + 1.8i for the polarisation that absorbs most. The sphere's plasmon needs ε₁ near −3.5 and a small ε₂.", "From 3.46 eV to 3.54 eV, ε₁ is negative for one polarisation and positive for another. But to count as hyperbolic it has to be larger in size than ε₂ in both, and no such range is 0.05 eV wide. Within that stretch it comes nearest at 3.50 eV, where ε is 0.27 + 1.5i across c and −0.27 + 1.5i along c."]}, "run_times": {"this_property": ["r²SCAN single point with independent-particle optics (8 atoms, 784 k-points, 88 bands, k·p interpolation between the k-points): 70 s on 4 vCPUs (AMD EPYC)."]}}